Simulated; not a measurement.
{"formula": "K2TlPuF6", "space_group": "P2_1/c", "property": "magnetic ground state among collinear orders", "method": {"name": "r²SCAN+U (U = 1 eV on Pu)", "program": "dft", "known_error": "Our tests don't give its error for the magnetic order of a compound of Np or Pu, and it can choose the wrong order, or give one to a crystal that really has none."}, "notes": ["The moments are spins alone, and a site's is that within a sphere whose radius is about 0.4 of its atom's shortest bond.", "The values with spin–orbit coupling rest on a further run, with no atom moved and the spins started along c. All the others leave it out. A small change in an actinide's spin doesn't show that the coupling matters little.", "The moments on plutonium are the spins alone, without the orbital moment, which opposes the spin and is usually as large or larger. The real moments on plutonium, and their order, may be quite different, or they may vanish. With five 5f electrons plutonium's real moment is about 1 μB at most, and with six it is zero, so a larger spin here doesn't mean a larger real moment.", "This is the lowest state found from eight collinear starts.", "With spin–orbit coupling a gap in r²SCAN+U is usually too narrow, so it needn't be nearer the real one than the gap without."], "caution": "Some of these results are doubtful; see the notes after them.", "values": {"magnetic_order": "ferromagnetic", "kind_of_order_is_decided_in_this_method": false, "net_moment_μB_per_formula_unit": 5.0, "magnetisation_T": 0.29, "site_moments_μB": {"Pu": 4.37}, "with_spin_orbit": {"sizes_of_spin_moments_μB": {"Pu": 4.22}, "net_spin_moment_μB_per_formula_unit": 4.86}, "without_it_on_the_same_k_points": {"sizes_of_spin_moments_μB": {"Pu": 4.37}, "net_spin_moment_μB_per_formula_unit": 5.0}}, "structure": {"cell": {"a": 6.538, "b": 6.793, "c": 10.998, "beta": 123.69}, "sites": [["K", "4e", 0.2131, 0.0456, 0.7279], ["Tl", "2a", 0, 0, 0], ["Pu", "2d", 0.5, 0, 0.5], ["F", "4e", 0.1676, 0.1612, 0.467], ["F", "4e", 0.224, 0.7385, 0.3973], ["F", "4e", 0.4173, 0.1012, 0.2793]], "relaxed_in": "r²SCAN+U (U = 1 eV on Pu)", "starting_structure": "a calculated one from the Alexandria database"}, "ground_state": {"method": "r²SCAN+U", "program": "dft", "energy_above_hull_meV_per_atom": 66}, "notes_on_the_results": {"notes": ["The lowest orders that were compared lie within 1 meV per magnetic atom of each other, so in this method the crystal would order only below about 10 K, if at all, unless other pairs of spins couple more strongly.", "The magnetic order is undecided, since the lowest states are too close to rank with confidence. One of them has opposed spins and no net moment, and the values are for another.", "The electrons with a U may settle in several states, and this is the lowest that a search found in this cell."]}}